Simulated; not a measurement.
{"formula": "PdPt6Zn", "space_group": "P4/mmm", "property": "optical response and colour of a metal", "method": {"name": "r²SCAN", "program": "dft", "known_error": "In our tests on 21 metals, its reflectance near 633 nm missed the measured one by 4 percentage points in the median, but by 19 to 28 in copper, TiN and AuAl₂, and in an earlier test by 38 in VN."}, "notes": ["The spectrum is that of independent particles, without local fields or spin–orbit coupling. The free electrons' damping isn't calculated, but taken as 0.1 eV. The transitions between bands are smeared by 0.1 eV, and their lifetimes, which would smooth peaks and dips, are left out.", "A reflectance is a flat surface's at normal incidence, and the colour is that of its mirror reflection in daylight. They and ε are means over polarisations. The film is free-standing and has that mean ε, and the sunlight is AM1.5G. The sphere is far smaller than the wavelength, and a value for a range is a mean over photon energy.", "The lowest plasmon is taken as the first energy at which ε₁ rises through zero with an ε₂ under 2, or under 5 if that zero is sharp."], "values": {"unscreened_plasma_energy_of_free_electrons_eV": 5.78, "least_unscreened_plasma_energy_over_polarisations_eV": 5.29, "polarisation_of_plasmon_and_onset": "across c", "lowest_plasmon_eV": null, "interband_onset_eV": null, "reflectance_percent": {"450 nm": 65, "550 nm": 72, "633 nm": 76, "650 nm": 76}, "permittivity_at_633_nm": {"ε1": -21, "ε2": 22}, "interband_ε2": {"0.5 eV": 121, "0.75 eV": 81, "1 eV": 56, "1.25 eV": 39, "1.5 eV": 35, "2 eV": 21, "3 eV": 11, "5 eV": 4.6}, "plasmonic_quality_−ε1/ε2_at_633_nm": 0.96, "colour_CIELAB": {"L*": 88, "a*": 1, "b*": 6, "C*": 6}, "sunlight_absorbed_by_an_opaque_piece_percent": 24, "daylight_through_a_10_nm_film_percent": 20, "width_of_hyperbolic_range_eV": 0.0, "absorption_of_a_small_sphere_in_water_um2_per_um3": {"400 to 700 nm": 14, "700 to 1350 nm": 2.5}, "mean_interband_ε2_from_800_to_2500_nm": 61}, "structure": {"cell": {"a": 3.918, "c": 7.795}, "sites": [["Pd", "1a", 0, 0, 0], ["Pt", "1c", 0.5, 0.5, 0], ["Pt", "1d", 0.5, 0.5, 0.5], ["Pt", "4i", 0, 0.5, 0.2553], ["Zn", "1b", 0, 0, 0.5]], "relaxed_in": "r²SCAN", "starting_structure": "a calculated one from the Alexandria database"}, "ground_state": {"method": "r²SCAN", "program": "dft", "energy_above_hull_meV_per_atom": 5, "magnetic_order": "none"}, "notes_on_the_results": {"notes": ["The free electrons' plasma energy is 5.78 eV (6.0 across c and 5.3 along c). The plasmon is given for light polarised across c, where the crystal conducts best. That polarisation's ε₁ first rises through zero at 5.89 eV, but with an ε₂ of 3.9 that is too damped to count as a plasmon. With such a loss a zero counts only if its width is under a fifth of its energy, and this one's width is 2.75 eV. That polarisation has no plasmon up to 24 eV.", "For light polarised across c, the ε₂ of the transitions between bands is already over 1 at 0.3 eV, the lowest energy that is looked at, so no onset is given.", "The absorption of a small sphere of it in water has no strong, clear peak between 0.5 and 5 eV, but rises to 107 μm² per μm³ by 5 eV. The sphere's plasmon needs ε₁ near −3.5 and a small ε₂.", "From 5.90 eV to 6.05 eV, ε₁ is negative for one polarisation and positive for another. But to count as hyperbolic it has to be larger in size than ε₂ in both, and no such range is 0.05 eV wide. Within that stretch it comes nearest at 5.99 eV, where ε is 0.25 + 4.0i across c and −0.26 + 3.9i along c."]}, "run_times": {"this_property": ["r²SCAN single point with independent-particle optics (8 atoms, 486 k-points, 144 bands, k·p interpolation between the k-points): 96 s on 4 vCPUs (AMD EPYC)."]}}